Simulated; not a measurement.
{"formula": "CaTa2O6", "space_group": "Pnma", "property": "infrared spectrum", "method": {"name": "r²SCAN, from the harmonic vibrations at Γ and the Born charges", "program": "dft", "known_error": "In our tests of r²SCAN on 200 measured infrared and Raman lines of 41 crystals, half of the frequencies were within 1.6% and nine in ten within 7%, soft ones worst, but no intensity was compared with a measurement."}, "notes": ["By symmetry, the optical modes are 15Ag + 12B1g + 15B2g + 12B3g, seen in Raman spectra alone; 14B1u + 11B2u + 14B3u, seen in infrared spectra alone; and 12Au, seen in neither.", "The lines are at their harmonic, transverse frequencies. Stability away from Γ wasn't calculated. Only some are described one by one, mostly the strongest. Intensities are areas, averaged over directions and for a mole of the formula as it's written. A relative one has the largest as 100, and is null where symmetry forbids the line. Brackets give the direction of the field that is absorbed. Only the main shares of the kinetic energy are given. A line with no motion named may still stretch bonds.", "The values leave out spin–orbit coupling.", "The remaining notes are on the crystal's structure and ground state.", "In a wide-gap oxide of Ti, V, Nb, Ta, Mo or W, the gap in r²SCAN is typically 0 to 15% below the measured edge of absorption, by our tests."], "caution": "Some of these results are doubtful; see the notes after them.", "structure": {"cell": {"a": 11.093, "b": 7.505, "c": 5.363}, "sites": [["Ca", "4c", 0.0419, 0.25, 0.0416], ["Ta", "8d", 0.1411, 0.5056, 0.538], ["O", "4c", 0.1449, 0.25, 0.4479], ["O", "4c", 0.378, 0.25, 0.1631], ["O", "8d", 0.0241, 0.5406, 0.2712], ["O", "8d", 0.2122, 0.061, 0.8704]], "relaxed_in": "r²SCAN", "starting_structure": "a measured one from the Crystallography Open Database"}, "values": {"infrared_active_lines": 39, "strongest_line_cm-1": 561, "its_intensity_km_per_mol": 1795, "total_intensity_km_per_mol": 13352, "highest_polar_longitudinal_frequency_cm-1": 894, "lines": [{"frequency_cm-1": 49, "symmetry": "Au", "relative_intensity": null, "raman_active": false, "kinetic_energy": "Ta 93%"}, {"frequency_cm-1": 125, "symmetry": "B2u (∥ b)", "relative_intensity": 66, "raman_active": false, "kinetic_energy": "Ta 62%, O 28%"}, {"frequency_cm-1": 206, "symmetry": "B2u (∥ b)", "relative_intensity": 84, "raman_active": false, "kinetic_energy": "O 56%, Ca 41%"}, {"frequency_cm-1": 213, "symmetry": "B3u (∥ a)", "relative_intensity": 84, "raman_active": false, "kinetic_energy": "O 69%, Ca 24%"}, {"frequency_cm-1": 313, "symmetry": "B2u (∥ b)", "relative_intensity": 34, "raman_active": false, "kinetic_energy": "O 90%"}, {"frequency_cm-1": 422, "symmetry": "B1u (∥ c)", "relative_intensity": 38, "raman_active": false, "kinetic_energy": "O 90%"}, {"frequency_cm-1": 534, "symmetry": "B3u (∥ a)", "relative_intensity": 41, "raman_active": false, "kinetic_energy": "O 93%", "motion": "stretches Ta–O"}, {"frequency_cm-1": 561, "symmetry": "B2u (∥ b)", "relative_intensity": 100, "raman_active": false, "kinetic_energy": "O 100%", "motion": "stretches Ta–O"}, {"frequency_cm-1": 640, "symmetry": "B1u (∥ c)", "relative_intensity": 59, "raman_active": false, "kinetic_energy": "O 98%", "motion": "stretches Ta–O"}, {"frequency_cm-1": 906, "symmetry": "B3g", "relative_intensity": null, "raman_active": true, "kinetic_energy": "O 99%", "motion": "stretches Ta–O"}], "all_absorbing_lines_cm-1": [64, 107, 125, 147, 161, 173, 176, 189, 200, 206, 213, 221, 226, 255, 259, 286, 313, 327, 344, 351, 355, 365, 392, 417, 422, 435, 437, 460, 474, 486, 495, 499, 534, 561, 638, 640, 733, 839, 893], "their_relative_intensities": [0, 17, 66, 0, 0, 8, 5, 12, 1, 84, 84, 10, 20, 9, 0, 5, 34, 18, 6, 1, 1, 4, 29, 27, 38, 2, 7, 7, 9, 16, 0, 9, 41, 100, 1, 59, 1, 13, 0]}, "ground_state": {"method": "r²SCAN", "program": "dft", "energy_above_hull_meV_per_atom": 0, "magnetic_order": "none"}, "notes_on_the_results": {"notes": ["The second strongest line, at 213 cm⁻¹, is 84% as strong as the strongest, so a small error could make them change places.", "The Born charges, as means over directions and each element's atoms, are 2.62 for Ca, 6.90 for Ta and −2.74 for O."]}, "run_times": {"this_property": ["r²SCAN DFPT Γ-point phonons, permittivity and Born charges with their ground state (36 atoms, 24 k-points, 128-point k-mesh for the field's response in a reduced basis): 25 min on 16 vCPUs (AMD EPYC)."]}}